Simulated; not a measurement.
{"formula": "La2Mo2O7", "space_group": "I4_1/a", "property": "band gap and magnetic moments under pressure", "method": {"name": "r²SCAN+U (U = 2.7 eV on Mo), from cells of slightly less and more volume with the shape and atoms relaxed, at 0 K", "program": "dft", "known_error": "In our tests of r²SCAN on nine mostly stiff crystals without moments, the gap's dE/d ln V was on average 1.0 eV from the measured one and its dE/dP 7 meV per GPa, though a soft crystal's error per GPa can be many times that, and those tests say nothing of a magnet's slopes."}, "notes": ["The remaining notes are on the crystal's structure and ground state.", "The gap in r²SCAN+U may be too narrow, but a U on Mo or W can also open a gap in a crystal that is really a metal.", "r²SCAN+U can choose the wrong magnetic order, or give one to a crystal that really has none.", "With a U, an order of the d orbitals can distort a crystal far more than it really does."], "values": {"gap_slope_with_pressure_meV_per_GPa": -14.1, "gap_slope_with_log_volume_eV": 2.57, "least_direct_gap_slope_with_log_volume_eV": 1.44, "log_moment_slope_with_log_volume": 0.18, "hydrostatic_bulk_modulus_GPa": 183}, "structure": {"origin_choice": 2, "cell": {"a": 7.515, "c": 10.624}, "sites": [["La", "8c", 0, 0, 0], ["Mo", "8d", 0, 0, 0.5], ["O", "4a", 0, 0.25, 0.125], ["O", "8e", 0, 0.25, 0.4219], ["O", "16f", 0.204, 0.0441, 0.6319]], "relaxed_in": "r²SCAN+U (U = 2.7 eV on Mo)", "starting_structure": "a calculated one from the Alexandria database"}, "ground_state": {"method": "r²SCAN+U", "program": "dft", "energy_above_hull_meV_per_atom": 0, "band_gap_eV": 0.77, "magnetic_order": "ferromagnetic"}, "notes_on_the_results": {"notes": ["With 2% less and more volume (steps of 0.02 in ln V), and the shape and atoms relaxed, in the same magnetic order, the pressure changes by +3.81 and −3.50 GPa, which is a bulk modulus of 183 GPa. Each 1% of volume changes a by 0.33% and c by 0.35%.", "The r²SCAN+U gap changes by −53 meV when squeezed and by +50 meV when stretched, so dE/d ln V is 2.57 eV and dE/dP is −14.1 meV per GPa.", "The least direct gap changes by −30 meV when squeezed and by +28 meV when stretched, so its dE/d ln V is 1.44 eV and its dE/dP is −7.9 meV per GPa.", "The integral of the spin density's size, which is 0.38 μB per atom, changes by −0.35% when squeezed and by +0.38% when stretched, so d ln m/d ln V is 0.18. The net moment doesn't change.", "The remaining notes are on the crystal's structure and ground state.", "The crystal's relaxation began in space group Fd-3m with 22 atoms in the primitive cell, and didn't keep that symmetry.", "The gap depends on the magnetic order: on the k-points of the final runs in r²SCAN+U, an order with opposed spins at +16.7 meV per Mo has a gap about 0.3 eV wider than the given order's."]}, "run_times": {"this_property": ["r²SCAN+U relaxation in a fixed cell, 5 runs (22 atoms, 5×5×5 k-mesh, spin-polarised): from 18 s (1 step) to 48 s (5 steps) on 16 vCPUs (AMD EPYC), summing to 2.5 min.", "r²SCAN+U single point with band energies, 3 runs (22 atoms, 5×5×5 k-mesh, bands at 17 k-points, spin-polarised): 18 to 20 s each on 16 vCPUs (AMD EPYC), summing to 57 s.", "Together these used 54 vCPU-minutes."]}}